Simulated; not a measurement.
{"subject": "3C-SiC with Sb on 6.25% of the C sites (3.0×10²¹ cm⁻³)", "series": ["Dopants on 6.25% of the C sites of 3C-SiC (3.0×10²¹ cm⁻³)", "Sb on C in 3C-SiC"], "host": {"name": "3C-SiC", "space_group": "F-43m", "conventional_vectors_ang": {"a": [4.357, 0.0, 0.0], "b": [0.0, 0.0, 4.357], "c": [0.0, -4.357, 0.0]}, "about": "Its lattice was relaxed beforehand in our DFT code, with r²SCAN.", "conduction_edge_at": "X", "valence_edge_at": "Γ"}, "cell": {"about": "One neutral dopant in a periodic cell with the undoped lattice, so the dopants form an ordered array, all of them substitutional, with no pairs, clusters or compensating defects. It doesn't show whether so much can be dissolved, or how much of it would be active in a real sample. In particular, one neutral dopant can't form a negative DX centre by taking another's electron.", "formula": "Si16C15Sb", "nearest_dopants_apart_ang": 7.5, "vectors_ang": [[-4.357, 4.357, 4.357], [4.357, -4.357, 4.357], [4.357, 4.357, -4.357]]}, "structure": {"method": "r²SCAN in VASP 6.6.1 (our patched build), on a k-mesh of 4×4×4, shifted off Γ, with our own optimiser. PBEsol first relaxed 6 starts with no symmetry in a cell of 64 atoms: the dopant on its site, with its neighbours moved out or in, with a bond broken in either of two ways, and shaken. r²SCAN then relaxed the lowest few there, each with the symmetry that it nearly had, and the best once more with no symmetry and a bond stretched. The lowest, and up to three others that might be lower at this concentration, were then relaxed in this cell. A form with less symmetry is taken only if it's lower by about 0.03 eV. In r²SCAN, a dopant whose valence differs from the replaced atom's began with a moment, and unless one is given lost it, or was lower without it. A hybrid's own relaxation, which wasn't run, might trap a carrier that this leaves free. On a k-mesh of 6×6×6, shifted off Γ, the best form's forces were large, so it was relaxed again there.", "site": "C site, beside 4 Si", "point_group": "-43m", "keeps_the_site's_symmetry": true, "dopant's_move_ang": 0.0, "bonds_ang": ["Si 2.313", "Si 2.313", "Si 2.313", "Si 2.313"], "the_replaced_atom's_bonds_ang": ["Si 1.887", "Si 1.887", "Si 1.887", "Si 1.887"], "atoms_near_the_dopant_ang": ["Sb 0.000 0.000 0.000", "Si -1.335 1.335 1.335", "Si -1.335 -1.335 -1.335", "Si 1.335 1.335 -1.335", "Si 1.335 -1.335 1.335", "C -0.005 -2.236 2.236", "C -0.005 2.236 -2.236", "C -2.236 -0.005 2.236", "C 2.236 2.236 0.005", "C 2.236 0.005 2.236", "C -2.236 2.236 -0.005", "C 0.005 2.236 2.236", "C 0.005 -2.236 -2.236", "C 2.236 -0.005 -2.236", "C 2.236 -2.236 -0.005", "C -2.236 0.005 -2.236", "C -2.236 -2.236 0.005", "Si -1.061 -1.061 3.274", "Si 3.274 1.061 1.061", "Si -1.061 3.274 -1.061", "Si 1.061 -3.273 -1.061", "Si 1.061 3.274 1.061", "Si 1.061 1.061 3.274", "Si 1.061 -1.061 -3.273", "Si -1.061 -3.273 1.061", "Si 3.273 -1.061 -1.061", "Si -1.061 1.061 -3.273", "Si -3.274 1.061 -1.061", "Si -3.274 -1.061 1.061"]}, "lattice_strain": {"method": "r²SCAN in VASP 6.6.1 (our patched build): the doped cell's stress, less the undoped cell's and corrected for the plane waves' cutoff and the forces left on its atoms, over the host's stiffness. This is the strain that would free the cell, to first order, averaged over the dopant's orientations. It includes the free carriers' own effect. The bands below are at the undoped lattice, and the gap's further change is the undoped host's under this strain, in r²SCAN.", "known_error": "Against measured lattices, for 17 dopants in Si, Ge, diamond, GaAs, GaSb and two oxides, the median error in the strain over the dopants' density was 0.25 Å³, or 9%, with every sign right, which passed our check. In those oxides, Nb's in SrTiO₃ was 1% too large, and Sn's in In₂O₃ 37% too small. It has no layered host.", "mean_linear_strain_percent": 2.298, "linear_strain_over_the_dopants'_density_ang3": 7.6, "gap's_further_change_eV": 0.045}, "bands": {"method": "Each method is a self-consistent run in VASP 6.6.1 (our patched build) on the structure above, with a Gaussian smearing of 0.08 eV and no spin–orbit coupling. Our own script unfolds its orbitals by projecting them on the host's Bloch states. A doped cell's band edge is where most of the weight of the host's edge state has gone, so the dopant's own states may lie in the gap beyond it. Where the dopant splits degenerate states, an edge or valley is the mean of those that fold onto one k-point of the cell. Changes are from the same cell with no dopant, and an edge's own shift is against the mean potential at the cores of the host's atoms beyond the dopant's neighbours. A share on an atom is that of the weight within all the atoms' spheres. Carriers count as free where over half of their orbital (or 35%, if that gives a whole number of them) lies on the host's few states nearest the edge, or nearly all on its nearest dozen, and the edge itself holds some. Two filled orbitals that share one such state evenly count as one. The plane waves reach 430 eV, with the PAW files C_GW, Sb_GW and Si_GW. The undoped host's Fermi surface for that many carriers comes from fine k-meshes of its primitive cell, in the same method, at 0 K, and gives the rigid bands' values. The unfolded band's shift and slope at 2 pairs of k-points then give the values with the dopant, and those with the same carriers in a uniform background in its place. Those points lie away from the array's Bragg planes, on HSE06's surface for the nearest of 0.5, 1, 2 or 3 carriers in the cell. An ordered array also slows an orbital just by mixing in the host's states that it folds nearby, as a random alloy wouldn't. So the slope is divided by that which the same mixture of up to 14 of the nearest would have in the rigid bands. The Fermi level and the edges keep the array's repulsion between those states, except among nearly level ones, whose mean is taken. The optical mass is ne²/ε₀ωp², with ωp unscreened, so a measured plasma edge lies lower by about √ε∞. It has no enhancement by phonons. None of these functionals has the carriers' dynamical screening, which narrows a real doped crystal's gap, and only the hybrid has part of their exchange. The array folds host states near the conduction edge onto each other, and the dopant's self-consistent potential mixes them. The scattering potential is the root-mean-square matrix element between those that first become nearly level, about 0.00 eV from the edge and 1.44 Å⁻¹ apart, times the cell's volume. Where a second band is nearly level at the same wavevector, the mean includes the element with it too, which may be zero by symmetry. In the Born approximation the rate of scattering between them goes as its square. It isn't a mobility, and says nothing of scattering between other states. It's left out where the dopant mixes them strongly with further levels. Levels are from the doped cell's valence edge, and their ranges are over the k-points that were run. The dopant's own are the states with over a quarter of their weight on it, within the energies that were looked at.", "known_error": "The masses missed our check against measured plasma energies: for 10 pairs of host and dopant, HSE06's median error was 32%, and the meta-GGAs' 19 to 34%. In HSE06, Mo in In₂O₃ got no mass, and counts as a miss. P in Ge was within 1%, Sn in In₂O₃ about 10% too light, C in GaAs 45% too heavy, and Nb in SrTiO₃ 65% too light. Two labs' masses for Al in ZnO themselves differ by a factor of 1.8. The rise of the absorption edge, or of the Fermi level over the valence edge, missed our check: for 10 donors in oxides and GaN, HSE06's was always above the measured one, by a median of 0.24 eV, or 82%, and the meta-GGAs' by 0.23 to 0.29 eV. It had the right order in 39 of the 41 pairs of one lab's samples that differ by over 0.05 eV. The gap's narrowing by carriers missed our check: for Si in β-Ga₂O₃ and Zn in GaAs, HSE06 gave only about 12% of that inferred from measurements, and the meta-GGAs about 5%. In our tests on F in ZnO and Al in Si, a cutoff of 620 eV with finer grids moved the meta-GGAs' change of gap, Fermi level and mass by at most 1%. For Al in 54 atoms of Si, a finer k-mesh moved HSE06's by 3%, 1% and under 1%. The array's shape matters. For 147 dopants in two shapes of cell, scaled to one concentration, r²SCAN's change of gap differed by a median of 0.012 eV (28% of it), and for one in ten by over 0.04 eV, or more than its own size. Between two shapes of cell, for 120 donors and acceptors in r²SCAN, the dopant's effect on the Fermi level differed by a median of 0.006 eV (2% of its depth), and for one in ten by over 0.04 eV (9%). Its effect on the mass differed by under 4% of the mass for nine in ten.", "HSE06, a screened hybrid": {"k_mesh": "3×3×3, through Γ", "spin": "It was run without spin.", "outcome": "Each dopant gives 1 free electron to the host's conduction band, or 3.0×10²¹ cm⁻³.", "undoped_gap_eV": 2.223, "gap_change_eV": -0.974, "conduction_edge": {"shift_eV": -0.318, "weight_kept_percent": 96, "on_the_dopant_percent": 8.2, "split_between": [{"shift_eV": -1.206, "weight_percent": 30}, {"shift_eV": 0.093, "weight_percent": 66}]}, "valence_edge": {"shift_eV": 0.656, "weight_kept_percent": 53, "on_the_dopant_percent": 31.0, "split_between": [{"shift_eV": -0.783, "weight_percent": 41}, {"shift_eV": 0.656, "weight_percent": 53}]}, "free_electrons": {"undoped_in_a_uniform_background": {"gap_change_eV": -0.108, "optical_mass_in_electron_masses": 0.391, "unscreened_plasma_energy_eV": 3.26}, "undoped_with_rigid_bands": {"optical_mass_in_electron_masses": 0.402, "unscreened_plasma_energy_eV": 3.22, "states_at_the_fermi_level_per_eV_cm3": 5.4e+21}}, "band_at_the_fermi_surface": {"slope_over_the_undoped_band's": 1.07, "at_each_pair_of_k_points": [1.05, 1.08], "with_only_the_seven_nearest_put_down_to_the_array": 1.06, "with_the_array's_own_slowing": 1.12, "weight_kept_percent": 71, "on_the_dopant_percent": 9.8, "mostly_in_its_shell": "p", "on_the_replaced_atom_when_undoped_percent": 1.5}, "scattering_potential_for_electrons_eV_ang3": 140.0, "dopant's_own_levels": [{"shell": "p", "range_at_its_few_k_points_eV": [-1.01, -0.95], "on_the_dopant_percent": 39}, {"shell": "p", "range_at_its_few_k_points_eV": [-0.67, -0.48], "on_the_dopant_percent": 36}], "energies_looked_at_eV": [-1.2, 4.7], "notes": ["It's given no Fermi level with the dopant, for the reason in another method's note.", "Its k-mesh is too coarse to give a wide band's mean level or filling, and may part one such band into several entries."]}, "r²SCAN, a meta-GGA": {"k_mesh": "6×6×6, shifted off Γ", "spin": "It was run without spin.", "outcome": "Each dopant gives 1 free electron to the host's conduction band, or 3.0×10²¹ cm⁻³.", "undoped_gap_eV": 1.72, "gap_change_eV": -0.858, "conduction_edge": {"shift_eV": -0.239, "weight_kept_percent": 96, "on_the_dopant_percent": 8.0, "split_between": [{"shift_eV": -1.053, "weight_percent": 30}, {"shift_eV": 0.137, "weight_percent": 66}]}, "valence_edge": {"shift_eV": 0.62, "weight_kept_percent": 55, "on_the_dopant_percent": 30.0, "split_between": [{"shift_eV": -0.77, "weight_percent": 40}, {"shift_eV": 0.62, "weight_percent": 55}]}, "free_electrons": {"undoped_in_a_uniform_background": {"gap_change_eV": -0.027, "optical_mass_in_electron_masses": 0.411, "unscreened_plasma_energy_eV": 3.18}, "undoped_with_rigid_bands": {"optical_mass_in_electron_masses": 0.412, "unscreened_plasma_energy_eV": 3.18, "states_at_the_fermi_level_per_eV_cm3": 5.6e+21}, "rigid_bands'_change_with_spin_orbit_coupling": {"fermi_level's_depth_eV": 0.0, "optical_mass_percent": 0}}, "band_at_the_fermi_surface": {"slope_over_the_undoped_band's": 1.02, "at_each_pair_of_k_points": [1.01, 1.04], "with_only_the_seven_nearest_put_down_to_the_array": 1.02, "with_the_array's_own_slowing": 1.08, "weight_kept_percent": 71, "on_the_dopant_percent": 9.6, "mostly_in_its_shell": "p", "on_the_replaced_atom_when_undoped_percent": 1.5}, "scattering_potential_for_electrons_eV_ang3": 130.0, "dopant's_own_levels": [{"shell": "p", "lies": "in the valence band", "mean_eV": -0.6, "range_eV": [-1.14, -0.09], "filled_percent": 100, "on_the_dopant_percent": 35}], "energies_looked_at_eV": [-1.1, 4.4], "notes": ["The dopant's effect on the Fermi level's depth is uncertain. Against the uniform background it's -0.28 eV by the sampled k-points, but -0.12 eV by the two cells' own k-meshes, of a depth of 0.69 eV."]}, "TASK, a meta-GGA made for band gaps": {"k_mesh": "6×6×6, shifted off Γ", "spin": "It was run without spin.", "outcome": "Each dopant gives 1 free electron to the host's conduction band, or 3.0×10²¹ cm⁻³.", "undoped_gap_eV": 1.99, "gap_change_eV": -0.982, "conduction_edge": {"shift_eV": -0.297, "weight_kept_percent": 96, "on_the_dopant_percent": 8.1, "split_between": [{"shift_eV": -1.246, "weight_percent": 30}, {"shift_eV": 0.14, "weight_percent": 66}]}, "valence_edge": {"shift_eV": 0.685, "weight_kept_percent": 54, "on_the_dopant_percent": 30.0, "split_between": [{"shift_eV": -0.792, "weight_percent": 40}, {"shift_eV": 0.685, "weight_percent": 54}]}, "free_electrons": {"undoped_in_a_uniform_background": {"gap_change_eV": -0.087, "optical_mass_in_electron_masses": 0.381, "unscreened_plasma_energy_eV": 3.31}, "undoped_with_rigid_bands": {"optical_mass_in_electron_masses": 0.385, "unscreened_plasma_energy_eV": 3.29, "states_at_the_fermi_level_per_eV_cm3": 5.2e+21}}, "band_at_the_fermi_surface": {"slope_over_the_undoped_band's": 1.03, "at_each_pair_of_k_points": [1.0, 1.05], "with_only_the_seven_nearest_put_down_to_the_array": 1.03, "with_the_array's_own_slowing": 1.09, "weight_kept_percent": 68, "on_the_dopant_percent": 9.6, "mostly_in_its_shell": "p", "on_the_replaced_atom_when_undoped_percent": 1.6}, "scattering_potential_for_electrons_eV_ang3": 150.0, "dopant's_own_levels": [{"shell": "p", "lies": "in the valence band", "mean_eV": -0.63, "range_eV": [-1.2, -0.08], "filled_percent": 100, "on_the_dopant_percent": 35}], "energies_looked_at_eV": [-1.2, 4.5], "notes": ["It's given no Fermi level with the dopant, since the sampled k-points put it 0.69 eV into the band, but the cell's own k-mesh 0.91 eV.", "The mass with the dopant is rough, and may change much with the cell, since the band keeps only 68% of its weight at the sampled k-points."]}, "LAK, a meta-GGA made for gaps and bonding": {"k_mesh": "6×6×6, shifted off Γ", "spin": "It was run without spin.", "outcome": "Each dopant gives 1 free electron to the host's conduction band, or 3.0×10²¹ cm⁻³.", "undoped_gap_eV": 2.134, "gap_change_eV": -1.008, "conduction_edge": {"shift_eV": -0.336, "weight_kept_percent": 96, "on_the_dopant_percent": 8.2, "split_between": [{"shift_eV": -1.305, "weight_percent": 30}, {"shift_eV": 0.107, "weight_percent": 66}]}, "valence_edge": {"shift_eV": 0.672, "weight_kept_percent": 54, "on_the_dopant_percent": 30.0, "split_between": [{"shift_eV": -0.763, "weight_percent": 41}, {"shift_eV": 0.672, "weight_percent": 54}]}, "free_electrons": {"undoped_in_a_uniform_background": {"gap_change_eV": -0.103, "optical_mass_in_electron_masses": 0.413, "unscreened_plasma_energy_eV": 3.18}, "undoped_with_rigid_bands": {"optical_mass_in_electron_masses": 0.418, "unscreened_plasma_energy_eV": 3.16, "states_at_the_fermi_level_per_eV_cm3": 5.6e+21}}, "band_at_the_fermi_surface": {"slope_over_the_undoped_band's": 1.05, "at_each_pair_of_k_points": [1.03, 1.07], "with_only_the_seven_nearest_put_down_to_the_array": 1.05, "with_the_array's_own_slowing": 1.12, "weight_kept_percent": 65, "on_the_dopant_percent": 10.0, "mostly_in_its_shell": "p", "on_the_replaced_atom_when_undoped_percent": 1.4}, "scattering_potential_for_electrons_eV_ang3": 150.0, "dopant's_own_levels": [{"shell": "p", "lies": "in the valence band", "mean_eV": -0.59, "range_eV": [-1.13, -0.08], "filled_percent": 100, "on_the_dopant_percent": 35}], "energies_looked_at_eV": [-1.1, 4.6], "notes": ["It's given no Fermi level with the dopant, since the sampled k-points put it 0.58 eV into the band, but the cell's own k-mesh 0.85 eV.", "The mass with the dopant is rough, and may change much with the cell, since the band keeps only 65% of its weight at the sampled k-points."]}}, "run_times": ["PBEsol relaxation of a doped cell in VASP, 6 runs (64 atoms): 163 to 220 s each on 8 vCPUs (AMD EPYC).", "r²SCAN relaxation of a doped cell in VASP (64 atoms): 731 s on 16 vCPUs (AMD EPYC).", "r²SCAN relaxation of a doped cell in VASP (64 atoms): 1,073 s on 32 vCPUs (AMD EPYC).", "r²SCAN relaxation of a doped cell in VASP, 2 runs (32 atoms): 320 to 424 s each on 8 vCPUs (AMD EPYC, Intel Xeon).", "r²SCAN bands of the doped cell in VASP, 2 runs (32 atoms): 244 to 246 s each on 8 vCPUs (Intel Xeon).", "r²SCAN stress of the doped cell in VASP, 2 runs (32 atoms): 314 to 334 s each on 8 vCPUs (AMD EPYC, Intel Xeon).", "r²SCAN stress of the undoped cell in VASP (32 atoms): 257 s on 8 vCPUs (AMD EPYC).", "r²SCAN bands of the undoped cell in VASP (32 atoms): 164 s on 16 vCPUs (AMD EPYC).", "r²SCAN bands of the undoped cell with carriers in a uniform background in VASP (32 atoms): 321 s on 8 vCPUs (AMD EPYC).", "TASK bands of the doped cell in VASP (32 atoms): 227 s on 8 vCPUs (Intel Xeon).", "TASK bands of the undoped cell in VASP (32 atoms): 177 s on 16 vCPUs (AMD EPYC).", "TASK bands of the undoped cell with carriers in a uniform background in VASP (32 atoms): 172 s on 8 vCPUs (AMD EPYC).", "LAK bands of the doped cell in VASP (32 atoms): 283 s on 8 vCPUs (Intel Xeon).", "LAK bands of the undoped cell in VASP (32 atoms): 144 s on 16 vCPUs (AMD EPYC).", "LAK bands of the undoped cell with carriers in a uniform background in VASP (32 atoms): 347 s on 8 vCPUs (AMD EPYC).", "HSE06 bands of the doped cell in VASP (32 atoms): 626 s on 32 vCPUs (AMD EPYC).", "HSE06 bands of the undoped cell in VASP (32 atoms): 540 s on 32 vCPUs (Intel Xeon).", "HSE06 bands of the undoped cell with carriers in a uniform background in VASP (32 atoms): 483 s on 32 vCPUs (AMD EPYC)."]}